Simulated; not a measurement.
{"formula": "SrNi(SeO4)2", "space_group": "R-3", "property": "electronic permittivity and Born charges", "method": {"name": "HSE06 perturbation theory, with the ions held, on the structure from r²SCAN+U (U = 2.4 eV on Ni), in its magnetic order", "program": "dft", "known_error": "In our tests of HSE06 on 15 magnetic insulators, beside four in which it gave no value or didn't finish, the electronic permittivity was typically 6% from the measured one, and no crystal's mean error was much over 10%, except in two compounds of Eu, whose values were 20 and 51% too high."}, "notes": ["The indices and the reflectance, at normal incidence, hold well below the gap and above the vibrations, and the polarisability is by Clausius and Mossotti's relation. A single permittivity is a mean over directions, and the single index and the reflectance follow from the mean electronic permittivity. The principal indices are listed lowest first, and the birefringence is their spread.", "Tensors have x along a and y in the plane of a and b, and a Born tensor is that of the atom at its site's listed position, with a row for each direction of the field. An element's sites are numbered in the structure's order.", "The structure's stability wasn't tested in HSE06.", "The remaining notes are on the crystal's structure and ground state.", "In our tests on oxides of divalent Mn or Ni, the gap in r²SCAN with a U was mostly too narrow, by up to 1.8 eV.", "r²SCAN+U can choose the wrong magnetic order, or give one to a crystal that really has none."], "caution": "The crystal's structure or ground state is in some doubt; see the notes after the results.", "values": {"electronic_permittivity": 3.14, "refractive_index": 1.77, "principal_refractive_indices": [1.738, 1.787, 1.787], "birefringence": 0.049, "reflectance_below_the_gap": 0.077, "electronic_polarisability_Å3_per_formula_unit": 15.1, "electronic_permittivity_tensor": [[3.19, 0, 0], [0, 3.19, 0], [0, 0, 3.02]], "born_charges_e": [{"site": "Sr", "mean": 2.58, "tensor": [[2.64, 0.08, 0], [-0.08, 2.64, 0], [0, 0, 2.46]]}, {"site": "Ni", "mean": 2.35, "tensor": [[2.35, -0.48, 0], [0.48, 2.35, 0], [0, 0, 2.36]]}, {"site": "Se", "mean": 3.46, "tensor": [[3.5, 0.29, 0], [-0.29, 3.5, 0], [0, 0, 3.36]]}, {"site": "O1", "mean": -1.46, "tensor": [[-1.27, -0.04, 0], [0.04, -1.27, 0], [0, 0, -1.83]]}, {"site": "O2", "mean": -1.49, "tensor": [[-1.23, 0.18, 0.06], [0.22, -1.92, 0.45], [0.03, 0.45, -1.32]]}]}, "structure": {"cell": {"a": 4.925, "c": 21.7}, "sites": [["Sr", "3a", 0, 0, 0], ["Ni", "3b", 0, 0, 0.5], ["Se", "6c", 0, 0, 0.244], ["O", "6c", 0, 0, 0.32], ["O", "18f", 0.0028, 0.3239, 0.2234]], "relaxed_in": "r²SCAN+U (U = 2.4 eV on Ni)", "starting_structure": "a calculated one from the Alexandria database"}, "ground_state": {"method": "r²SCAN+U", "program": "dft", "energy_above_hull_meV_per_atom": 48, "magnetic_order": "ferromagnetic", "kind_of_order_is_decided_in_this_method": false}, "notes_on_the_results": {"notes": ["The remaining notes are on the crystal's structure and ground state.", "The magnetic order is undecided, since the lowest states are too close to rank with confidence.", "The gap depends on the order: in r²SCAN+U and on the same k-points, another state, with opposed spins and no net moment, has a gap that is 0.06 eV wider."]}, "run_times": {"this_property": ["HSE06 single point (12 atoms, 25 k-points, spin-polarised): 14 s on 16 vCPUs (AMD EPYC).", "HSE06 DFPT permittivity and Born charges with their ground state (12 atoms, 25 k-points, further k-points of its own for the field's response, spin-polarised): 2.1 min on 16 vCPUs (AMD EPYC).", "Together these used 38 vCPU-minutes."]}}